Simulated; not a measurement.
{"formula": "Sr2SnSe4", "space_group": "Ama2", "property": "spin–orbit splittings at the band edges", "method": {"name": "r²SCAN with spin–orbit coupling", "program": "dft", "known_error": "In our tests on 11 semiconductors with no atom heavier than tellurium, r²SCAN's split-off energies were typically 5% under the measured ones (in Carrier and Wei, arXiv:cond-mat/0403409), while its gaps are usually too narrow, and its spin splittings have had only one test against measurement (Sakano et al., arXiv:1205.3005)."}, "notes": ["The bands, and so the gap, were made self-consistent with spin–orbit coupling, with no atom moved.", "Coordinates of k are in the reciprocal axes of the conventional cell.", "The remaining notes are on the crystal's structure and ground state.", "The gap in r²SCAN+rVV10 is typically 20 to 30% too narrow, by our tests."], "caution": "The crystal's structure or ground state is in some doubt; see the notes after the results.", "structure": {"cell": {"a": 10.462, "b": 10.672, "c": 7.55}, "sites": [["Sr", "4a", 0, 0, 0], ["Sr", "4b", 0.25, 0.1947, 0.4573], ["Sn", "4b", 0.25, 0.2762, 0.9722], ["Se", "4b", 0.25, 0.0655, 0.8095], ["Se", "4b", 0.25, 0.441, 0.7324], ["Se", "8c", 0.052, 0.2753, 0.1654]], "relaxed_in": "r²SCAN+rVV10", "starting_structure": "a calculated one, made by putting other elements into a structure from the Materials Project or the Crystallography Open Database and relaxing it with the learned potential PET-OMat"}, "values": {"r²SCAN_gap_without_the_coupling_eV": 2.45, "r²SCAN_gap_with_the_coupling_eV": 2.37, "valence_top_at": "Γ", "conduction_bottom_at": "zone-boundary point k = (0, 1, 0)", "valence_spin_splitting_meV": 0, "valence_spin_splitting_coefficient_α_eV_Å": 0.08, "conduction_spin_splitting_meV": 0, "conduction_spin_splitting_coefficient_α_eV_Å": "under 0.05"}, "ground_state": {"method": "r²SCAN+rVV10", "program": "dft", "energy_above_hull_meV_per_atom": 13, "magnetic_order": "none"}, "notes_on_the_results": {"notes": ["Without the coupling, neither edge is a threefold level that lies clear of the other bands, so no split-off energy is given.", "Spins at the valence edge: the band's two branches lie within 1 meV of each other. Near Γ they part by 2αk, with a linear coefficient α of 0.08 eV Å along [0 1 0], under 0.05 along [1 0 0], and next to nothing at right angles to both. The spins mix Rashba's pattern with Dresselhaus's. Their component along any one axis makes up at most 90% of their squared length, with each direction of k weighted by its splitting squared. But the spin–orbit field that splits the branches keeps less to one axis than the spins do, since they follow it more fully along some axes than along others. The field's share, which is the largest α² over the sum of α² along α's three principal axes, is 87%, and counts as the overall share. Rashba's pattern makes up 80% of the spins' squared length, with the same weights.", "Spins at the conduction edge: the band's two branches lie within 1 meV of each other. Near the zone-boundary point k = (0, 1, 0) they have no splitting that is linear in k, or one with a coefficient under 0.05 eV Å. The fit gives about 0.028, which is too small to be resolved here.", "The remaining notes are on the crystal's structure and ground state.", "Learned potentials relaxed some other structures of this formula and put them higher, and DFT didn't calculate them, so one may still be lower."]}, "run_times": {"this_property": ["r²SCAN single point, 2 runs (14 atoms): 22 s (32 k-points) and 77 s (96 k-points) on 4 vCPUs (Intel Xeon).", "r²SCAN single point with band energies (14 atoms, 32 k-points, bands at 55 k-points): 14 s on 16 vCPUs (AMD EPYC).", "r²SCAN single point with band energies (14 atoms, 32 k-points, bands at 15 k-points): 30 s on 4 vCPUs (Intel Xeon).", "r²SCAN+SOC single point with band energies (14 atoms, 32 k-points, with a search for the band edges over many further k-points): 78 s on 16 vCPUs (AMD EPYC).", "Together these used 33 vCPU-minutes."]}}